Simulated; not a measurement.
{"formula": "Sr2ZnRhO6", "space_group": "Fm-3m", "property": "relaxed structure and formation energy", "method": {"name": "r²SCAN", "program": "dft", "known_error": "On oxides and halides in our tests, it missed measured formation enthalpies by 0.07 eV per atom and volumes by 1% on average. Its competing phases and elements may have used any of our builds. Put on one zero, their energies agreed within 0.13 meV per atom in nine of ten, but about one magnetic run in fifty ended in another state."}, "notes": ["A learned potential took the relaxation's first steps, and DFT finished it. No distortion of lower symmetry was looked for, except any that an order of spins or orbitals brings, so the crystal may be unstable against one.", "The hull is built from a list of measured and predicted phases of these elements, in the same method. Most of those were relaxed by a learned potential and then loosely by DFT, which in a few left the potential's cell as it was.", "In our tests the cohesive energies of 22 transition metals missed by 0.4 eV per atom on average, and a compound carries its elements' errors in proportion.", "The formation energy is relative to fcc Sr (ferromagnetic in r²SCAN, unlike the real metal; the moments lower that metal by about 8 meV per Sr atom), hcp Zn, fcc Rh and O₂ molecules.", "Our list of phases has no other structure of this formula, so none was compared.", "Its gap is called direct or indirect in the zone of the magnetic cell, which is twice as large as the crystal's primitive cell and folds its bands.", "The calculation leaves out spin–orbit coupling, which is strong on Rh, and can change or remove the moments, and with them the order and any gap.", "r²SCAN can choose the wrong magnetic order, or give one to a crystal that really has none."], "caution": "Some of these results are doubtful; see the notes after them.", "values": {"formation_energy_eV_per_atom": -1.891, "energy_above_hull_meV_per_atom": 0, "cohesive_energy_eV_per_atom": 4.65, "band_gap_eV": 0.26, "gap_is_direct": true, "least_direct_gap_eV": 0.26, "density_g_per_cm3": 5.96, "volume_Å3_per_atom": 12.25, "magnetic_order": "antiferromagnetic", "kind_of_order_is_decided_in_this_method": true, "net_moment_μB_per_formula_unit": 0.0, "dimensions_of_bonding": 3, "is_polar": false, "nearest_neighbours_Å": {"Rh–O": 1.92, "Zn–O": 2.03, "Sr–O": 2.79}, "neighbours": {"Sr": "12 O at 2.79 Å [SrO₁₂ cuboctahedron]", "Zn": "6 O at 2.03 Å [ZnO₆ octahedron]", "Rh": "6 O at 1.92 Å [RhO₆ octahedron]", "O": "1 Rh at 1.92 Å, 1 Zn at 2.03 Å (Rh–O–Zn 180°) and 4 Sr at 2.79 Å"}, "shortest_distances_of_other_pairs_Å": {"Sr–Zn": 3.41, "Sr–Rh": 3.41, "Sr–Sr": 3.94, "Zn–Rh": 3.94}, "lowest_mixture_of_other_formulas": [{"formula": "SrRhO3", "space_group": "Cmcm", "share_of_atoms": 0.5, "formation_energy_eV_per_atom": -1.853, "structure_is_by_analogy": true}, {"formula": "SrO2", "space_group": "C2/c", "share_of_atoms": 0.3, "formation_energy_eV_per_atom": -2.097, "structure_is_from": "OQMD"}, {"formula": "ZnO", "space_group": "P6_3mc", "share_of_atoms": 0.2, "formation_energy_eV_per_atom": -1.636, "structure_is_from": "the Materials Project"}], "energy_above_that_mixture_meV_per_atom": -8}, "structure": {"cell": {"a": 7.885}, "sites": [["Sr", "8c", 0.25, 0.25, 0.25], ["Zn", "4a", 0, 0, 0], ["Rh", "4b", 0.5, 0.5, 0.5], ["O", "24e", 0.257, 0, 0]], "relaxed_in": "r²SCAN", "before_relaxation": {"source": "a calculated one from the Open Quantum Materials Database", "space_group": "Fm-3m", "cell": {"a": 7.909}, "sites": [["Sr", "8c", 0.25, 0.25, 0.25], ["Zn", "4a", 0, 0, 0], ["Rh", "4b", 0.5, 0.5, 0.5], ["O", "24e", 0.2551, 0, 0]]}}, "notes_on_the_results": {"notes": ["Through its 12 O, Sr shares faces with 6 Sr, 4 Zn and 4 Rh, and corners with 12 Sr. Through its 6 O, Zn shares faces with 8 Sr, and corners with 6 Rh. Through its 6 O, Rh shares faces with 8 Sr, and corners with 6 Zn.", "The SrO₂ in the mixture lies 9 meV per atom below a measured form, which is in space group I4/mmm (COD 1010114).", "Without a U, the gap in r²SCAN of a compound with moments on an open d shell can be several times too narrow."]}, "run_times": {"relaxation_and_ground_state": ["The learned potential PET-MAD, first guess at the structure, which DFT may not use (10 atoms): 15 s on 4 vCPUs (AMD EPYC).", "r²SCAN single point, 8 runs: from 3 s (10 atoms, 6×6×6 k-mesh, light settings) to 22 s (20 atoms, 108 k-points, spin-polarised, light settings) on 4 vCPUs, summing to 72 s.", "r²SCAN relaxation (10 atoms, 7×7×7 k-mesh, spin-polarised, 5 steps): 8 s on 16 vCPUs (Intel Xeon).", "r²SCAN single point with band energies, 2 runs (20 atoms, 150 k-points, spin-polarised): 16 s (bands at 13 k-points) and 22 s (bands at 79 k-points) on 16 vCPUs (Intel Xeon).", "Together these used 18 vCPU-minutes."]}}